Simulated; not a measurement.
{"formula": "NaBaBi", "space_group": "P-62m", "property": "band gap", "method": {"name": "HSE06, without phonons or spin–orbit coupling, but for the values that name the coupling", "program": "dft", "known_error": "In our tests on 56 compounds of Tl, Pb or Bi, HSE06 without spin–orbit coupling missed the measured gap by 0.5 eV on average, and was usually too wide."}, "notes": ["The change that spin–orbit coupling makes to the gap is from HSE06 made self-consistent with it.", "The gap with the coupling is the one to compare with measurement.", "In our tests on 16 gaps under 4 eV, HSE06 with the coupling was 0.2 eV narrower than measured on average, and it can be 1 eV narrower in an ionic crystal.", "The remaining notes are on the crystal's structure and ground state.", "The ground state's two gaps alone don't show whether spin–orbit coupling has inverted the bands."], "caution": "Some of these results are doubtful; see the notes after them.", "values": {"band_gap_eV": 0.9, "gap_type": "direct", "valence_top_at": "Γ", "conduction_bottom_at": "Γ", "least_direct_gap_eV": 0.9, "band_gap_with_spin_orbit_eV": 0.45, "least_direct_gap_with_spin_orbit_eV": 0.45}, "structure": {"cell": {"a": 8.6, "c": 5.125}, "sites": [["Na", "3f", 0.2404, 0, 0], ["Ba", "3g", 0.5811, 0, 0.5], ["Bi", "1b", 0, 0, 0.5], ["Bi", "2c", "1/3", "2/3", 0]], "relaxed_in": "r²SCAN+rVV10", "starting_structure": "a measured one from the Crystallography Open Database"}, "ground_state": {"method": "r²SCAN+rVV10", "program": "dft", "energy_above_hull_meV_per_atom": 0, "band_gap_eV": 0.88, "band_gap_with_spin_orbit_eV": 0.51, "magnetic_order": "none"}, "notes_on_the_results": {"notes": ["In so narrow a gap the coupling may have inverted the bands, which this calculation doesn't check."]}, "run_times": {"this_property": ["HSE06 single point with band energies, 3 runs (9 atoms, bands at 2 k-points): from 16 s (16 k-points) to 49 s (96 k-points) on 16 vCPUs (AMD EPYC), summing to 88 s.", "HSE06+SOC single point (9 atoms, 36 k-points): 93 s on 16 vCPUs (AMD EPYC).", "Together these used 48 vCPU-minutes."]}}